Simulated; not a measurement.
{"molecule": "Ru(CO)3(OH2)", "what": "The cross section and rate for the ionisation of aquatricarbonylruthenium by electrons, with its polarisability, in the gas", "formula": "C3H2O4Ru", "ligands": {"CO": "carbonyl", "OH2": "aqua"}, "about": "Each species is calculated as one molecule in vacuum, in its lowest form found. Molecules are chosen to fill series, and some have never been made.", "series": ["The ions of M(CO)3(OH2), in the gas", "The ions of Ru(CO)3L (L neutral), in the gas"], "method": {"structure": "The lowest form found of the neutral, a singlet, from starts that the learned potential OrbMol-v2 proposed. It was relaxed in ωB97X-D3(BJ), in PySCF.", "cross_section": "The binary-encounter-Bethe (BEB) model of Kim and Rudd (Phys. Rev. A 50, 3954), a formula with no fitted constant, on the binding and kinetic energies of Hartree–Fock orbitals from PySCF 2.15.1. Those are in def2-TZVP. The level with the largest share (96%) of the orbital that ωB97X-D3(BJ)'s ion lacks is moved to ωB97M-V's vertical ionisation energy, as is any that lies above that, and the others keep Hartree–Fock's energies, which are often too deep. The rates depend strongly on those levels, so they're rougher than the peak. It's the total over all the ions that a collision gives, but leaves out excitation followed by autoionisation. Orbitals of like energies are listed together. Atoms beyond Ne have that basis uncontracted, and SBKJC core potentials, after Huo and Kim (Chem. Phys. Lett. 319, 576). Ionisation from those cores is left out.", "on_G₀W₀'s_levels": "The same sum, on ωB97X-D3(BJ)'s orbitals in that basis, with their binding energies from PySCF's G₀W₀ (density-fitted, by analytic continuation), and with no level moved. Each estimates a band of the photoelectron spectrum, without spin–orbit coupling, though beyond about 20 eV a real band often breaks up into satellites. Levels that DFT puts deeper than 40 eV only keep DFT's energies, and are marked so. A level's make-up is Löwdin's, in the free atoms' orbitals.", "dipole_and_polarisability": "ωB97M-V without its VV10 term, in PySCF, with all electrons in x2c-TZVPPall and diffuse functions. The polarisability is the electronic part alone, from the dipole in small static fields."}, "checks_against_measurements": ["On 1 measured peak cross section of a transition metal's compound, BEB on Hartree–Fock's levels is off by 0.30 Å² (2.0%), but that is too few to judge. BEB on G₀W₀'s levels is off by 9.7%.", "The rates, and the cross sections away from the peak, aren't checked.", "On 23 measured first photoelectron bands of transition metals' compounds (mostly closed shells), G₀W₀ is off by a mean of 0.25 eV (2.6%) and at most 0.7 eV, which passes the limit of 5% that was set beforehand. Their deeper levels aren't checked.", "On 16 measured polarisabilities (of hydrides, halides, three metallocenes and OsO4), ωB97M-V is off by a mean of 0.31 Å³ (3.6%), which passes the limit of 6% that was set beforehand, as do its trends. It had no case like this one, so this counts as unchecked."], "vertical_ionisation_energy_eV": {"ωB97M-V": 7.56, "PBE0-D3(BJ)": 7.72, "r²SCAN-D4": 7.84, "B2GP-PLYP-D3(BJ)": 8.07, "CCSD(T)": 7.84}, "Hartree–Fock_orbitals_[binding_eV,kinetic_eV,electrons]": [[8.6, 55.8, 4, "moved to the ionisation energy"], [9.7, 62.3, 2], [10.7, 61.3, 2], [16.0, 57.0, 4], [16.7, 54.1, 6], [17.1, 52.6, 6], [17.4, 49.0, 2], [17.9, 52.0, 2], [18.9, 56.8, 2], [21.3, 69.4, 4], [21.7, 64.0, 2], [22.0, 49.3, 2], [39.1, 71.8, 2], [40.3, 77.3, 6], [59.2, 59.3, 6], [86.5, 37.0, 2], [309.1, 436.2, 6], [561.5, 794.4, 8]], "BEB_cross_section_Å²": {"8 eV": 0.148, "10 eV": 0.888, "12 eV": 1.82, "15 eV": 3.09, "20 eV": 5.54, "30 eV": 10.3, "50 eV": 14.7, "70 eV": 16.1, "100 eV": 16.2, "200 eV": 13.7, "500 eV": 8.5, "1000 eV": 5.27}, "its_peak": {"eV": 88, "Å²": 16.3}, "BEB_rate_coefficient_for_Maxwellian_electrons_m³_per_s": {"kT = 2 eV": {"value": 9.8e-16, "with_the_methods'_highest_and_lowest_ionisation_energies": [7.3e-16, 9.8e-16]}, "kT = 3 eV": {"value": 5.2e-15, "with_the_methods'_highest_and_lowest_ionisation_energies": [4.3e-15, 5.2e-15]}, "kT = 5 eV": {"value": 2.5e-14, "with_the_methods'_highest_and_lowest_ionisation_energies": [2.2e-14, 2.5e-14]}, "kT = 10 eV": {"value": 1.1e-13, "with_the_methods'_highest_and_lowest_ionisation_energies": [1e-13, 1.1e-13]}}, "on_G₀W₀'s_levels": {"G₀W₀_levels_[binding_eV,kinetic_eV,electrons,make-up]": [[7.5, 56.6, 2, "73% Ru 4d"], [7.8, 56.9, 2, "63% Ru 4d"], [8.4, 63.1, 2, "77% Ru 4d"], [9.4, 62.2, 2, "72% Ru 4d, 22% O 2p"], [13.9, 55.9, 2, "33% O 2p, 28% C 2s"], [14.3, 61.7, 2, "82% O 2p"], [15.1, 54.7, 10, "63% O 2p, 26% C 2p"], [15.5, 52.3, 6, "49% O 2p, 29% C 2p"], [17.3, 59.9, 2, "77% O 2p"], [18.3, 68.8, 4, "48% O 2p, 21% C 2s"], [18.6, 61.3, 2, "36% O 2p, 28% C 2s"], [21.0, 50.2, 2, "70% O 2p, 27% H 1s"], [34.1, 76.9, 8, "61% O 2s"], [52.3, 59.9, 4, "98% Ru 4p", "DFT's"], [53.0, 59.7, 2, "97% Ru 4p", "DFT's"], [76.0, 37.3, 2, "94% Ru 4s", "DFT's"], [282.5, 435.4, 6, "99% C 1s", "DFT's"], [524.8, 793.7, 8, "100% O 1s", "DFT's"]], "BEB_cross_section_Å²": {"8 eV": 0.107, "10 eV": 1.04, "12 eV": 2.12, "15 eV": 3.54, "20 eV": 7.06, "30 eV": 12.5, "50 eV": 17.2, "70 eV": 18.7, "100 eV": 18.7, "200 eV": 15.6, "500 eV": 9.58, "1000 eV": 5.92}, "its_peak": {"eV": 84, "Å²": 18.8}, "BEB_rate_coefficient_for_Maxwellian_electrons_m³_per_s": {"kT = 2 eV": 1.1e-15, "kT = 3 eV": 6.1e-15, "kT = 5 eV": 3e-14, "kT = 10 eV": 1.3e-13}, "agreement": "Its first level, at 7.52 eV, is 1% below ωB97M-V's vertical ionisation energy without its spin–orbit shift. Its peak is 16% above that on Hartree–Fock's levels, and its rate at kT = 3 eV is 18% above theirs."}, "in_ωB97M-V": {"dipole_moment_D": 5.64, "mean_polarisability_Å³": 14.0}, "atoms_in_ωB97X-D3(BJ)_Å": "Ru 0.000 0.000 0.000; C -1.595 0.298 1.001; O -2.462 0.353 1.748; C 0.832 1.221 1.084; O 1.354 1.999 1.743; C 1.602 -1.033 0.046; O 2.498 -1.711 0.269; O -0.985 -1.275 -1.515; H -0.522 -2.085 -1.748; H -1.900 -1.510 -1.335", "run_times": ["ωB97X-D3(BJ) relaxations of a neutral species, with its vibrations, and its single points in four functionals and with spin–orbit coupling, and its ions at that structure, its Hartree–Fock orbitals and its dipole in small fields, in PySCF (10 atoms): 957 s on 8 vCPUs (AMD EPYC).", "ωB97X-D3(BJ) single points of a neutral and its cation, with the neutral's Hartree–Fock orbitals and G0W0 levels, in PySCF (10 atoms): 136 s on 8 vCPUs (AMD EPYC)."]}